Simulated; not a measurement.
{"formula": "Sc5BSe4", "space_group": "I4/m", "property": "electric field gradients and quadrupole couplings", "method": {"name": "r²SCAN", "program": "dft", "known_error": "In our tests on 74 crystals, 83 quadrupole couplings of various elements lay typically 10% from the measured ones, and within 25% four times in five, though small ones can be far off."}, "notes": ["The gradients are for atoms at rest. Vzz is the tensor's principal value of largest size. A coupling is the size of eQVzz/h, for the isotope's tabulated quadrupole moment Q (Stone, IAEA, INDC(NDS)-0833, 2021). A site's number counts its element's sites in the structure's order."], "caution": "Some of these results are doubtful; see the notes after them.", "structure": {"cell": {"a": 8.534, "c": 5.348}, "sites": [["Sc", "2a", 0, 0, 0], ["Sc", "8h", 0.2375, 0.4103, 0], ["B", "2b", 0, 0, 0.5], ["Se", "8h", 0.0937, 0.696, 0]], "relaxed_in": "r²SCAN", "starting_structure": "a calculated one from the Alexandria database"}, "values": {"sites": {"Sc1": {"Vzz_1e21_V_per_m2": -3.97, "asymmetry": 0.0, "isotope": "45Sc", "quadrupole_coupling_size_MHz": 21.1, "highest_NQR_line_MHz": 4.52}, "Sc2": {"Vzz_1e21_V_per_m2": -2.53, "asymmetry": 0.29, "isotope": "45Sc", "quadrupole_coupling_size_MHz": 13.4, "highest_NQR_line_MHz": 2.85}, "B": {"Vzz_1e21_V_per_m2": 0.68, "asymmetry": 0.0, "Vzz_axis": "along c", "isotope": "11B", "quadrupole_coupling_size_MHz": 0.666, "highest_NQR_line_MHz": 0.333}, "Se": {"Vzz_1e21_V_per_m2": 3.14, "asymmetry": 0.15}}}, "ground_state": {"method": "r²SCAN", "program": "dft", "energy_above_hull_meV_per_atom": 26, "magnetic_order": "none"}, "notes_on_the_results": {"notes": ["By Löwdin's projections, B's p orbital along the axis of Vzz holds 0.94 electrons, and the two across it 1.01 each on average. These counts move charge from anions to cations, so they compare only between sites with like neighbours, and to about 0.03 electron. In our tests an imbalance of under 0.2 electron followed the gradient poorly.", "At Sc1, Sc2 and Se, a coarser mesh of k-points may change the gradient by up to a quarter, or by 0.04 × 10²¹ V/m² where it is small."]}, "run_times": {"this_property": ["r²SCAN single point with electric field gradients, 2 runs (10 atoms): 12 s (1,215 k-points) and 19 s (2,048 k-points) on 16 vCPUs (AMD EPYC).", "r²SCAN single point (10 atoms, 500 k-points): 29 s on 4 vCPUs (AMD EPYC).", "Together these used 10 vCPU-minutes."]}}